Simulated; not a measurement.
{"formula": "BaCuFeF7", "space_group": "C2", "property": "band gap and magnetic moments under pressure", "method": {"name": "r²SCAN+U (U = 2.5 eV on Fe), from cells of slightly less and more volume with the shape and atoms relaxed, at 0 K", "program": "dft", "known_error": "In our tests of r²SCAN on nine mostly stiff crystals without moments, the gap's dE/d ln V was on average 1.0 eV from the measured one and its dE/dP 7 meV per GPa, though a soft crystal's error per GPa can be many times that, and those tests say nothing of a magnet's slopes."}, "notes": ["The remaining notes are on the crystal's structure and ground state.", "r²SCAN+U can choose the wrong magnetic order, or give one to a crystal that really has none."], "caution": "Some of these results are doubtful; see the notes after them.", "values": {"gap_slope_with_pressure_meV_per_GPa": 1.5, "gap_slope_with_log_volume_eV": -0.1, "least_direct_gap_slope_with_log_volume_eV": -0.1, "log_moment_slope_with_log_volume": -0.01, "hydrostatic_bulk_modulus_GPa": 66.0}, "structure": {"cell": {"a": 10.683, "b": 9.957, "c": 5.63, "beta": 118.78}, "sites": [["Ba", "2a", 0, 0, 0], ["Ba", "2b", 0, 0.3693, 0.5], ["Cu", "4c", 0.1844, 0.7856, 0.6278], ["Fe", "4c", 0.1919, 0.5752, 0.14], ["F", "2a", 0, 0.4901, 0], ["F", "2b", 0, 0.8645, 0.5], ["F", "4c", 0.1211, 0.6229, 0.7651], ["F", "4c", 0.1245, 0.1414, 0.7611], ["F", "4c", 0.131, 0.7375, 0.2373], ["F", "4c", 0.133, 0.2269, 0.2657], ["F", "4c", 0.2454, 0.48, 0.4767], ["F", "4c", 0.2504, 0.9062, 0.9729]], "relaxed_in": "r²SCAN+U (U = 2.5 eV on Fe)", "starting_structure": "a calculated one from the Alexandria database"}, "ground_state": {"method": "r²SCAN+U", "program": "dft", "energy_above_hull_meV_per_atom": 0, "band_gap_eV": 1.37, "magnetic_order": "antiferromagnetic"}, "notes_on_the_results": {"notes": ["With 2% less and more volume (steps of 0.02 in ln V), and the shape and atoms relaxed, in the same magnetic order, the pressure changes by +1.40 and −1.24 GPa, which is a bulk modulus of 66.0 GPa. Each 1% of volume changes a by 0.25%, b by 0.26% and c by 0.47%, and the angles too.", "The r²SCAN+U gap changes by +1 meV when squeezed and by −3 meV when stretched, so dE/d ln V is −0.10 eV and dE/dP is 1.5 meV per GPa. The two sides differ, so that slope is rough.", "The gap stays direct, so the least direct gap has nearly the same slope.", "The integral of the spin density's size, which is 0.58 μB per atom, changes by +0.01% when squeezed and by −0.02% when stretched, so d ln m/d ln V is −0.01.", "A slope of under 1 eV in the volume is within the method's error, so even its sign is unsure.", "The remaining notes are on the crystal's structure and ground state.", "The crystal has moments on Cu, which has no U, and in our tests on such compounds the gap in r²SCAN+U was typically a third of HSE06's."]}, "run_times": {"this_property": ["r²SCAN+U relaxation in a fixed cell, 9 runs (40 atoms, 84 k-points, spin-polarised): from 2.7 min (5 steps) to 12 min (6 steps) on 16 vCPUs, summing to 54 min.", "r²SCAN+U single point with band energies, 3 runs (40 atoms, 84 k-points, spin-polarised): from 94 s (bands at 68 k-points) to 3.5 min (bands at 72 k-points) on 16 vCPUs (AMD EPYC), summing to 8.1 min.", "Together these used 17 vCPU-hours."]}}